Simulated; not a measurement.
{"formula": "SrPtSb", "space_group": "P-6m2", "property": "electron–phonon coupling and superconductivity", "method": {"name": "Harmonic phonons and their coupling to the electrons by linear response in r²SCAN, without spin–orbit coupling, and then the isotropic Eliashberg equations, with an assumed μ* of 0.13, the conventional value (arXiv:cond-mat/9604124), which we take at the phonons' root mean square energy", "program": "dft", "known_error": "In our tests on 39 superconductors it gave 0.3 to 5.5 times the measured transition temperature, and typically 1.3 times, on 20 its λ was typically 1.5 times the value inferred from experiment, and a few metals that hardly superconduct, or don't, got transitions of up to 12 K."}, "notes": ["The mesh of phonons stands for a supercell 14 Å wide. The electrons' smearing of 0.4 eV, with which the phonons were calculated, can hide a weak charge-density wave. For the sums over the Fermi surface, the phonons and their coupling were interpolated onto a much denser mesh.", "Spin–orbit coupling is left out, which may matter with Pt.", "Our own script gets the gap at 0 K, which is Δ and not 2Δ, from the isotropic transition by Mitrović's fit, the coherence length from that gap, and the penetration depth from λ and the plasma energy, as means over directions for a crystal without defects.", "The remaining notes are on the crystal's structure and ground state.", "A real form can lie above another if it is made at high pressure or temperature. DFT can also misrank two forms, as r²SCAN puts rutile above anatase, and hcp Co above bcc."], "caution": "Some of these results are doubtful; see the notes after them.", "structure": {"cell": {"a": 4.514, "c": 4.512}, "sites": [["Sr", "1a", 0, 0, 0], ["Pt", "1d", "1/3", "2/3", 0.5], ["Sb", "1f", "2/3", "1/3", 0.5]], "relaxed_in": "r²SCAN+rVV10", "starting_structure": "a calculated one from the Materials Project"}, "values": {"electron_phonon_coupling_lambda": 0.52, "lambda_by_the_element_that_moves": {"Sr": 0.12, "Pt": 0.21, "Sb": 0.19}, "three_lowest_branches_share_of_lambda_percent": 68, "most_strongly_coupled_share_of_the_zone_that_gives_half_of_lambda_percent": 40, "superconducting_temperature_K": 0.77, "superconducting_temperature_at_other_mu_star_K": {"0.10": 1.3, "0.16": 0.42}, "superconducting_temperature_anisotropic_K": 0.91, "superconducting_temperature_by_mcmillans_formula_K": 0.87, "superconducting_temperature_by_allen_and_dynes_formula_K": 0.88, "superconducting_gap_meV": 0.12, "london_penetration_depth_nm": 51, "coherence_length_nm": 840, "sommerfeld_coefficient_with_phonon_enhancement_mJ_per_K2_per_mol_of_formula_units": 5.0, "states_of_both_spins_at_fermi_level_per_eV_per_atom": 0.46, "plasma_energy_eV": 4.8, "root_mean_square_fermi_speed_1e6_m_per_s": 0.72, "coupling_weighted_logarithmic_mean_phonon_energy_meV": 8.3, "coupling_weighted_root_mean_square_phonon_energy_meV": 10, "lambda_times_mean_square_phonon_energy_meV2": 56, "phonon_energy_below_which_half_of_lambda_lies_meV": 7.3, "highest_phonon_energy_meV": 24}, "ground_state": {"method": "r²SCAN+rVV10", "program": "dft", "energy_above_hull_meV_per_atom": 6, "magnetic_order": "none"}, "notes_on_the_results": {"notes": ["The values aren't for the structure given, but for the one to which it relaxes again in r²SCAN without dispersion forces, where its volume is 1.8% larger.", "The anisotropic transition temperature is from equations that let the gap vary over the Fermi surface, and follow the density of states away from the Fermi level. At a quarter of that temperature, the middle 90% of the states at the Fermi level have gaps of 0.086 to 0.167 meV, a spread of 63% of their mean. With a transition under 1 K, that spread is unsure, and isn't among the values.", "With an eighth of the points on the mesh for the Fermi surface, λ comes out 1% lower, and the transition within 0.1 K. The full mesh's density of states is within 3% of the converged one. The phonons' own mesh wasn't refined. The phonons were calculated directly at none of the wavevectors that would double the primitive cell, so an instability there could be missed.", "The remaining notes are on the crystal's structure and ground state.", "The crystal lies 6 meV per atom above another structure of this formula, one from Alexandria in space group I4_1md."]}, "run_times": {"this_property": ["r²SCAN single point (3 atoms, 5×5×5 k-mesh): 7 s on 4 vCPUs (Intel Xeon).", "r²SCAN relaxation (3 atoms, 8×8×8 k-mesh, 6 steps): 16 s on 4 vCPUs (Intel Xeon).", "r²SCAN relaxation (3 atoms, 15×15×15 k-mesh, 5 steps): 12 s on 16 vCPUs (AMD EPYC).", "r²SCAN DFPT electron–phonon coupling with its ground state, Boltzmann resistivity and Eliashberg equations (3 atoms, 9×9×9 k-mesh, 3×3×3 q-mesh, 22×22×22 fine k- and q-mesh): 2.0 min on 16 vCPUs (AMD EPYC).", "Together these used 37 vCPU-minutes."]}}